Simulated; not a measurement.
{"formula": "C2H8Li2N8O8", "space_group": "C2/c", "property": "band gap", "method": {"name": "HSE06, without phonons or spin–orbit coupling, but for the values that name the coupling", "program": "dft", "known_error": "In our tests on 150 semiconductors to which it gave 1 to 4 eV, HSE06 missed the measured gap by 0.3 eV on average, and was up to about 1 eV too narrow in ionic ones."}, "notes": ["Coordinates of k are in the reciprocal axes of the conventional cell."], "structure": {"cell": {"a": 6.087, "b": 14.626, "c": 11.229, "beta": 101.27}, "sites": [["Li", "8f", 0.0833, 0.0284, 0.1339], ["C", "8f", 0.16, 0.2395, 0.188], ["O", "8f", 0.0934, 0.0892, 0.5404], ["O", "8f", 0.1047, 0.2999, 0.5497], ["O", "8f", 0.1148, 0.4017, 0.8943], ["O", "8f", 0.2241, 0.0097, 0.8147], ["N", "8f", 0.0615, 0.3196, 0.9048], ["N", "8f", 0.0764, 0.1597, 0.216], ["N", "8f", 0.0807, 0.321, 0.2208], ["N", "8f", 0.1672, 0.2483, 0.8711], ["H", "8f", 0.0079, 0.1372, 0.5708], ["H", "8f", 0.1463, 0.4722, 0.6515], ["H", "8f", 0.2186, 0.1215, 0.5169], ["H", "8f", 0.2141, 0.4285, 0.1883]], "relaxed_in": "r²SCAN+rVV10", "starting_structure": "a measured one from the Crystallography Open Database"}, "values": {"band_gap_eV": 2.38, "gap_type": "indirect", "valence_top_at": "zone-boundary point k = (0.5, 0.5, −0.5)", "conduction_bottom_at": "Γ", "least_direct_gap_eV": 2.45, "least_direct_gap_at": "zone-boundary point k = (0.5, 0.5, −0.5)", "band_gap_with_spin_orbit_eV": 2.38}, "ground_state": {"method": "r²SCAN+rVV10", "program": "dft", "energy_above_hull_meV_per_atom": 416, "band_gap_eV": 1.56, "magnetic_order": "none"}, "notes_on_the_results": {"notes": ["Spin–orbit coupling doesn't change the gap in r²SCAN on this structure, and so is taken not to change HSE06's."]}, "run_times": {"this_property": ["HSE06 single point with band energies (56 atoms, 24 k-points, bands at 3 k-points): 42 s on 32 vCPUs (AMD EPYC).", "r²SCAN single point, 2 runs (56 atoms): 9 s (24 k-points) and 16 s (96 k-points) on 16 vCPUs (AMD EPYC).", "r²SCAN single point with band energies, 2 runs (56 atoms, 24 k-points): 20 s (bands at 28 k-points) and 23 s (bands at 66 k-points) on 16 vCPUs (AMD EPYC).", "r²SCAN+SOC single point with band energies (56 atoms, 24 k-points, with a search for the band edges over many further k-points): 34 s on 16 vCPUs (AMD EPYC).", "Together these used 50 vCPU-minutes.", "Of these, the runs added for a study of the band edges with spin–orbit coupling (methods run: r²SCAN, r²SCAN+SOC) used 27 vCPU-minutes.", "A calculation may also rest on runs that weren't added for it."]}}